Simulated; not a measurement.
{"material": "Rh2As", "structure_type": "space group Fm-3m", "space_group": "Fm-3m (225)", "method": "Plane-wave PAW DFT, on a perfect, fully ordered crystal. r²SCAN, PBEsol and RPBE each relaxed it at 0 K within its space group, and searched its primitive cell for a lower electronic or magnetic state. Each keeps its own lattice. The main method is r²SCAN, whose lattice and moments any further method takes, with no such search. Spin–orbit coupling is left out unless it's named. The linearised Boltzmann equation was solved with harmonic phonons and their couplings from density-functional perturbation theory. It leaves out thermal expansion, anharmonicity, defects, and scattering by other electrons or by spins. A mean resistivity is that of the mean conductivity. A mean free path is the Fermi surface's ρλ over the resistivity, unless it's weighted by the current.", "lab_check": "This method missed its lab check. At room temperature the main method differed from the measured phonon-limited resistivities of 10 compounds by a factor of 1.6 on average (7 too low). Studies of one compound can differ by 70%. It differed from 16 less certain values, most of which include defects' resistance, by a factor of 1.9 on average (15 too low).", "conventional_cell_by_method": {"r²SCAN": {"a_A": 5.692}, "PBEsol": {"a_A": 5.6644}, "RPBE": {"a_A": 5.7729}}, "primitive_cell_in_r²SCAN": {"vectors_A": [[0.0, 2.846, 2.846], [2.846, 0.0, 2.846], [2.846, 2.846, 0.0]], "fractional_sites": [["Rh", 0.25, 0.25, 0.25], ["Rh", 0.75, 0.75, 0.75], ["As", 0.0, 0.0, 0.0]]}, "by_method": {"r²SCAN": {"resistivity_uohm_cm": {"295 K": 4.44, "373 K": 5.72, "673 K": 10.6}, "at_295_K": {"mean_free_path_nm": 23.2, "current_weighted_mean_free_path_nm": 23.6}, "on_the_0_K_Fermi_surface": {"electron_phonon_coupling": 0.163, "transport_coupling": 0.161, "log_mean_phonon_meV": 16.9, "squared_plasma_energy_eV2": 39.8}}, "PBEsol": {"resistivity_uohm_cm": {"295 K": 4.33, "373 K": 5.59, "673 K": 10.4}, "at_295_K": {"mean_free_path_nm": 23.6, "current_weighted_mean_free_path_nm": 24.0}, "on_the_0_K_Fermi_surface": {"electron_phonon_coupling": 0.158, "transport_coupling": 0.156, "log_mean_phonon_meV": 17.1, "squared_plasma_energy_eV2": 39.3}}, "RPBE": {"resistivity_uohm_cm": {"295 K": 5.02, "373 K": 6.45, "673 K": 11.9}, "at_295_K": {"mean_free_path_nm": 21.2, "current_weighted_mean_free_path_nm": 21.5}, "on_the_0_K_Fermi_surface": {"electron_phonon_coupling": 0.162, "transport_coupling": 0.16, "log_mean_phonon_meV": 15.9, "squared_plasma_energy_eV2": 35.1}}, "r²SCAN with spin–orbit coupling": {"resistivity_uohm_cm": {"295 K": 4.57, "373 K": 5.89, "673 K": 10.9}, "at_295_K": {"mean_free_path_nm": 22.7, "current_weighted_mean_free_path_nm": 23.1}, "on_the_0_K_Fermi_surface": {"electron_phonon_coupling": 0.164, "transport_coupling": 0.163, "log_mean_phonon_meV": 16.8, "squared_plasma_energy_eV2": 39.3}}}, "mean_resistivity_at_295_K": {"range_across_methods_as_percent_of_their_mean": 15.0, "over_copper's_in_the_same_functional": {"r²SCAN": 2.68, "PBEsol": 2.67, "RPBE": 2.69, "r²SCAN with spin–orbit coupling": 2.76}}, "convergence_in_r²SCAN_at_295_K": {"meshes": {"electrons": [16, 16, 16], "phonons": [4, 4, 4], "scattering": [16, 16, 16]}, "compared_with": {"electrons": [24, 24, 24], "phonons": [6, 6, 6], "scattering": [24, 24, 24]}, "largest_change_of_the_resistivity_along_an_axis_percent": 0.1}, "run_times": ["r²SCAN relaxation of the crystal, with a search for lower electronic states, in the DFT code (3 atoms): 30 s on 32 vCPUs (AMD EPYC 9755).", "PBEsol relaxation of the crystal, with a search for lower electronic states, in the DFT code (3 atoms): 15 s on 32 vCPUs (AMD EPYC).", "RPBE relaxation of the crystal, with a search for lower electronic states, in the DFT code (3 atoms): 28 s on 32 vCPUs (Intel Xeon).", "r²SCAN phonons and phonon-limited resistivity, in the DFT code, 2 runs (3 atoms): 310 to 368 s each on 32 vCPUs (AMD EPYC 9755, Intel Xeon).", "PBEsol phonons and phonon-limited resistivity, in the DFT code, 2 runs (3 atoms): 195 to 247 s each on 32 vCPUs (AMD EPYC 9755, Intel Xeon).", "RPBE phonons and phonon-limited resistivity, in the DFT code, 2 runs (3 atoms): 97 to 151 s each on 32 vCPUs (AMD EPYC, Intel Xeon).", "r²SCAN with spin–orbit coupling phonons and phonon-limited resistivity, in the DFT code, 2 runs (3 atoms): 929 to 1,125 s each on 32 vCPUs (AMD EPYC, Intel Xeon).", "r²SCAN phonons and phonon-limited resistivity, in the DFT code (3 atoms): 57 s on one H100."]}